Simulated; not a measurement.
{"formula": "InSbS3", "space_group": "Pnma", "property": "electronic permittivity and Born charges", "method": {"name": "HSE06 perturbation theory, with the ions held, on the structure from r²SCAN+rVV10", "program": "dft", "known_error": "In our tests of HSE06 on 19 crystals without moments, the electronic permittivity was typically 2% from the measured one, and at worst 35% too low."}, "notes": ["The structure's stability wasn't tested in HSE06.", "The values leave out spin–orbit coupling.", "The remaining notes are on the crystal's structure and ground state.", "The gap in r²SCAN+rVV10 is typically 20 to 30% too narrow, by our tests."], "caution": "Some of these results are doubtful; see the notes after them.", "structure": {"cell": {"a": 9.325, "b": 3.824, "c": 13.277}, "sites": [["In", "4c", 0.1526, 0.25, 0.0438], ["Sb", "4c", 0.0268, 0.25, 0.6505], ["S", "4c", 0.001, 0.25, 0.8833], ["S", "4c", 0.1587, 0.25, 0.484], ["S", "4c", 0.3095, 0.25, 0.2082]], "relaxed_in": "r²SCAN+rVV10", "starting_structure": "a calculated one from the Materials Project"}, "values": {"electronic_permittivity": null, "refractive_index": null, "principal_refractive_indices": null, "birefringence": null, "reflectance_below_the_gap": null, "electronic_polarisability_Å3_per_formula_unit": null, "electronic_permittivity_tensor": null, "born_charges_e": null}, "ground_state": {"method": "r²SCAN+rVV10", "program": "dft", "energy_above_hull_meV_per_atom": 0, "magnetic_order": "none"}, "notes_on_the_results": {"notes": ["The numbers that follow are only as calculated, and are too unsure to count as results. The response to a field didn't converge with the k-points of our usual mesh, and a run on a finer one gave no result.", "Electronic permittivity ε∞, with the ions held: 6.88 along a, 8.30 along b and 7.44 along c, with a mean of 7.54. Well below the gap and above the vibrations, the mean gives a refractive index of 2.746, and the birefringence is 0.259.", "Born charges in e, as means over directions: In +3.67 (principal values +2.22, +4.15 and +4.63), Sb +3.96 (principal values +2.21, +4.81 and +4.87), S1 −2.63 (principal values −3.25, −2.33 and −2.32), S2 −2.75 (principal values −3.01, −2.76 and −2.50), S3 −2.25 (principal values −3.69, −1.82 and −1.24).", "The remaining notes are on the crystal's structure and ground state.", "Learned potentials relaxed some other structures of this formula and put them higher, and DFT didn't calculate them, so one may still be lower."]}, "run_times": {"this_property": ["HSE06 single point (20 atoms, 12 k-points): 75 s on 16 vCPUs (Intel Xeon).", "HSE06 DFPT permittivity and Born charges with their ground state (20 atoms, 12 k-points): 14 min on 16 vCPUs (AMD EPYC).", "r²SCAN DFPT permittivity and Born charges with their ground state, 2 runs (20 atoms): 83 s (12 k-points) and 6.6 min (36 k-points, 336-point k-mesh for the field's response in a reduced basis) on 16 vCPUs.", "HSE06 DFPT permittivity and Born charges with their ground state, unfinished (20 atoms, 48 k-points): 5.0 h on 16 vCPUs (AMD EPYC).", "Together these used 86 vCPU-hours."]}}